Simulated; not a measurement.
{"formula": "RbPuSn2Br8", "space_group": "P-1", "property": "magnetic ground state among collinear orders", "method": {"name": "r²SCAN+rVV10", "program": "dft", "known_error": "On compounds of Ce, Yb and the actinides in our tests, it told rightly whether a magnet has a net moment or is an antiferromagnet in 29 of 41, and gave moments to 30 of 43 that have no magnetic order."}, "notes": ["The moments are spins alone, and a site's is that within a sphere whose radius is about 0.4 of its atom's shortest bond.", "A label such as Pu1 counts that element's sites, in the structure's order.", "The values with spin–orbit coupling rest on a further run, with no atom moved and the spins started along c. All the others leave it out. A small change in an actinide's spin doesn't show that the coupling matters little.", "A partly filled 5f shell has several states in r²SCAN, and a calculation can end in one that is up to 0.1 eV per atom above the lowest, with another gap and another ranking of the magnetic orders. An order of the 5f electrons can distort a crystal far more here than it really does: in our tests it strained a cubic one by 3.5%.", "The moments on plutonium are the spins alone, without the orbital moment, which opposes the spin and is usually as large or larger. The real moments on plutonium, and their order, may be quite different, or they may vanish. With five 5f electrons plutonium's real moment is about 1 μB at most, and with six it is zero, so a larger spin here doesn't mean a larger real moment.", "r²SCAN puts the filled 5f levels of plutonium too high and the empty ones too low, so the real gap may be much wider than r²SCAN's, as it was by 1.5 to 2 eV in our tests of three dioxides.", "With spin–orbit coupling a gap in r²SCAN+rVV10 is usually too narrow, so it needn't be nearer the real one than the gap without."], "caution": "Some of these results are doubtful; see the notes after them.", "structure": {"cell": {"a": 9.478, "b": 10.783, "c": 9.82, "alpha": 67.34, "beta": 93.92, "gamma": 69.8}, "sites": [["Rb", "2i", 0.1182, 0.4879, 0.7558], ["Pu", "1b", 0, 0, 0.5], ["Pu", "1d", 0.5, 0, 0], ["Sn", "2i", 0.1701, 0.7651, 0.1286], ["Sn", "2i", 0.4271, 0.2614, 0.3779], ["Br", "2i", 0.1261, 0.9669, 0.2539], ["Br", "2i", 0.1578, 0.1925, 0.4633], ["Br", "2i", 0.1805, 0.1345, 0.8705], ["Br", "2i", 0.2253, 0.5586, 0.4143], ["Br", "2i", 0.248, 0.4645, 0.0984], ["Br", "2i", 0.2686, 0.753, 0.7174], ["Br", "2i", 0.4629, 0.0521, 0.2671], ["Br", "2i", 0.4898, 0.7182, 0.1726]], "relaxed_in": "r²SCAN+rVV10", "starting_structure": "a calculated one from the Alexandria database"}, "values": {"magnetic_order": "ferromagnetic", "kind_of_order_is_decided_in_this_method": false, "net_moment_μB_per_formula_unit": 5.0, "magnetisation_T": 0.14, "site_moments_μB": {"Pu1": 4.8, "Pu2": 4.78}, "with_spin_orbit": {"sizes_of_spin_moments_μB": {"Pu": 4.62}, "net_spin_moment_μB_per_formula_unit": 4.86}, "without_it_on_the_same_k_points": {"sizes_of_spin_moments_μB": {"Pu": 4.79}, "net_spin_moment_μB_per_formula_unit": 5.0}}, "ground_state": {"method": "r²SCAN+rVV10", "program": "dft", "energy_above_hull_meV_per_atom": 68}, "notes_on_the_results": {"notes": ["By their coarse meshes of k-points, the list's energies can be several meV off.", "The runs in the list of orders had another structure, spin state or filling of the orbitals than the ground state, so their energies don't measure the coupling of its spins.", "The crystal's relaxation began in space group P-1 with 12 atoms in the primitive cell, and didn't keep that symmetry.", "The magnetic order is undecided, since the lowest states are too close to rank with confidence. One of them has opposed spins and no net moment, and the values are for another.", "This is the lowest state found from 18 collinear starts. The list's distances and energies, per Pu, are from rougher runs with fewer k-points, on one structure from earlier in the search, far from the final one. With the two compared states relaxed and with the full k-points, the best other state (spins opposed in all of the pairs at 6.59 Å, all at 7.05 Å and all at 9.14 Å) lies 0.3 meV per Pu higher. The list leaves out further states, from +0.5 up.", "Parallel spins gain 90 meV per Pu by a distortion that changes the crystal's symmetry, to which an opposed order led, and the comparison allows for that. Much of that gain may come from another filling of the f orbitals, and not from the atoms' moves."]}}